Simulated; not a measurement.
{"material": "amorphous Si₈₃N₁₇ at 2.543 g/cm³", "nominal_atomic_percent": {"N": 17.0, "Si": 83.0}, "how_its_cells_were_made": "Learned potentials (NEPs) cooled 6 melts of about 100 atoms (starting temperature 2600 to 3100 K) at 5.4 to 84 K/ps, at the stated density. Of several coolings of each, the amorphous one of lowest energy was annealed by the learned potential PET-MAD. The amorphous ones were 6 from NEP89. VASP, in r²SCAN+rVV10 without spin, then relaxed each glass's atoms at 0 K. Springs hindered gas molecules from forming while it was hot. The density is an input. So fast a quench leaves far more dangling bonds than a real film has, and the composition may really crystallise or unmix.", "cells": 6, "density": {"method": "It's an input.", "g_per_cm3": 2.54}, "pressure": {"method": "The static pressure at that density, in r²SCAN+rVV10 by our DFT code.", "known_error": "It was within 1.5 GPa of VASP's in 19 films. It depends on the quench, and isn't a prediction of a deposited film's stress.", "gpa": 2.4}, "thermal_conductivity": {"method": "Calculated by the harmonic theory of Allen and Feldman, in r²SCAN+rVV10 without spin, by our plane-wave PAW DFT code. That relaxed each cell's atoms again at its volume, to 0.003 eV/Å, and found its force constants by perturbation theory, at 500 eV and the k-point (¼, ¼, ¼). They were interpolated to 4×4×4 wavevectors, with the long-ranged forces of the Born charges. Those forces are left out in cells 1, 2, 3, 4 and 5, where the filled and empty levels at that k-point, which may be a defect's, lie within 0.5 eV, and the levels there are smeared by 0.05 eV. A mode's diffusivity sums its couplings to the others by the heat flux, and we gave that sum's delta function a Gaussian's standard deviation of 1.2 to 1.3 meV, which is four spacings of the lower half of the modes. The modes have Bose–Einstein statistics, and the structure is frozen at every temperature. Anharmonicity, the long free paths of sound waves, any electrons' heat and a film's interfaces are left out.", "known_error": "It failed its check, and can read far too low. For 17 films of silicon nitride, silicon and carbon at room temperature, it gave a median 0.7 of the measured value, and 0.4 to 1.0 for eight in ten. It told them apart no better than one constant does. Hydrogenated silicon came out at a third of the measured value, and a bulk diamond-like carbon at under a tenth. Three carbon films read 0.8 to 1.5 at room temperature, and 0.4 to 0.9 at 100 K.", "numerical_tests": "In tests on ten networks' cells, more k-points moved the value at 300 K by 1% or less, and the Born charges' forces by up to 3%. Twice the atoms raised silicon's by 11%. VASP's force constants, with our own sum, agreed within about 1% in one cell.", "cautions": ["Some of these results are doubtful; see the notes after them."], "at_300_k_w_per_m_k": 0.787, "its_standard_error_over_the_cells": 0.01, "by_cell_at_300_k_w_per_m_k": {"1": 0.806, "2": 0.821, "3": 0.817, "4": 0.789, "5": 0.73, "6": 0.758}, "thermal_diffusivity_at_300_k_mm2_per_s": 0.431, "by_temperature_w_per_m_k": {"100 K": 0.439, "150 K": 0.598, "200 K": 0.692, "250 K": 0.75, "300 K": 0.787, "400 K": 0.828, "500 K": 0.849, "600 K": 0.861}, "notes_on_the_results": {"cautions": ["In cells 1, 3, 4, 5 and 6, halving or doubling the Gaussian changes the value at 100 K by 10 to 16%."]}}, "minimum_thermal_conductivity": {"method": "Cahill and Pohl's formula, for comparison, with the speeds of sound from Voigt's averages of VASP's r²SCAN+rVV10 elastic constants. For those a learned potential proposed how the ions follow a strain.", "known_error": "For 17 films, the value at 300 K was a median 0.75 of the measured one, and 0.55 to 1.5 for eight in ten. It told them apart no better than one constant does.", "longitudinal_and_transverse_speeds_km_per_s": [8.09, 4.52], "at_300_k_w_per_m_k": 1.2, "at_high_temperature_w_per_m_k": 1.5}, "thermodynamics": {"method": "Our harmonic sums over the same r²SCAN+rVV10 modes of our DFT code, at constant volume.", "known_error": "They weren't checked against measurements. They leave out anharmonicity, expansion, the glass transition and the configurational entropy.", "heat_capacity_j_per_g_k": {"100 K": 0.267, "150 K": 0.43, "200 K": 0.556, "250 K": 0.65, "300 K": 0.718, "400 K": 0.805, "500 K": 0.856, "600 K": 0.887}, "vibrational_entropy_at_300_k_j_per_k_and_mole_of_atoms": 17.8, "zero_point_energy_mev_per_atom": 72.6}, "vibrations": {"method": "Our sums over the same harmonic r²SCAN+rVV10 modes and Allen–Feldman diffusivities of our DFT code, with the cells pooled. A participation ratio is 1 where all atoms share a mode's energy equally.", "known_error": "They weren't checked against measurements. In four cells of various glasses, VASP's wavenumbers agreed within about 5 cm⁻¹ (root mean square). So small a cell describes the lowest band poorly, and overstates a localised mode's participation ratio.", "columns": ["per cent of the modes", "their mean diffusivity in mm²/s", "per cent of the conductivity at 300 K", "their mean participation ratio at Γ", "per cent of the infrared intensity at Γ, by the Born charges of cell 6"], "by_wavenumber_per_cm": {"0 to 100": [3.9, 1.349, 16.2, 0.34, 0.6], "100 to 200": [21.1, 0.593, 37.6, 0.5, 2.1], "200 to 300": [13.6, 0.577, 21.9, 0.5, 3.4], "300 to 400": [16.3, 0.37, 15.1, 0.46, 5.7], "400 to 500": [20.3, 0.169, 7.5, 0.37, 8.2], "500 to 600": [11.8, 0.068, 1.5, 0.2, 4.1], "600 to 700": [1.7, 0.021, 0.1, 0.1, 1.4], "700 to 800": [2.4, 0.011, 0.0, 0.04, 15.6], "800 to 900": [5.1, 0.02, 0.1, 0.05, 31.3], "900 to 1000": [3.4, 0.022, 0.1, 0.06, 27.5], "1000 to 1100": [0.4, 0.005, 0.0, 0.03, 0.2]}}, "run_times": ["r²SCAN+rVV10 relaxation, perturbation theory and Allen–Feldman sums in our DFT code, 5 runs (97 to 104 atoms): 628 to 764 s each on 16 vCPUs (AMD EPYC).", "r²SCAN+rVV10 relaxation, perturbation theory with a field and Allen–Feldman sums in our DFT code (97 atoms): 800 s on 16 vCPUs (AMD EPYC)."]}